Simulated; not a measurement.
{"formula": "Rh4Zn3Ge", "space_group": "P4/mmm", "property": "optical response and colour of a metal", "method": {"name": "r²SCAN", "program": "dft", "known_error": "In our tests on 21 metals, its reflectance near 633 nm missed the measured one by 4 percentage points in the median, but by 19 to 28 in copper, TiN and AuAl₂, and in an earlier test by 38 in VN."}, "notes": ["The spectrum is that of independent particles, without local fields or spin–orbit coupling. The free electrons' damping isn't calculated, but taken as 0.1 eV. The transitions between bands are smeared by 0.1 eV, and their lifetimes, which would smooth peaks and dips, are left out.", "A reflectance is a flat surface's at normal incidence, and the colour is that of its mirror reflection in daylight. They and ε are means over polarisations. The film is free-standing and has that mean ε, and the sunlight is AM1.5G. The sphere is far smaller than the wavelength, and a value for a range is a mean over photon energy.", "The lowest plasmon is taken as the first energy at which ε₁ rises through zero with an ε₂ under 2, or under 5 if that zero is sharp. The strongest peak of energy loss can lie far higher. Over 8 eV ε₁ often grazes zero, so the plasmon can be many eV wide, and another zero could have counted. Its energy hasn't been tested against measurement."], "values": {"unscreened_plasma_energy_of_free_electrons_eV": 5.72, "polarisation_of_plasmon_and_onset": "none, as they are those of the mean ε", "lowest_plasmon_eV": 19.12, "interband_onset_eV": null, "reflectance_percent": {"450 nm": 50, "550 nm": 52, "633 nm": 49, "650 nm": 49}, "permittivity_at_633_nm": {"ε1": 2.5, "ε2": 18}, "interband_ε2": {"0.5 eV": 16, "0.75 eV": 15, "1 eV": 17, "1.25 eV": 16, "1.5 eV": 17, "2 eV": 17, "3 eV": 12, "5 eV": 4.6}, "colour_CIELAB": {"L*": 77, "a*": -3, "b*": 1, "C*": 3}, "sunlight_absorbed_by_an_opaque_piece_percent": 43, "daylight_through_a_10_nm_film_percent": 24, "width_of_hyperbolic_range_eV": 0.0, "absorption_of_a_small_sphere_in_water_um2_per_um3": {"400 to 700 nm": 16, "700 to 1350 nm": 7.4}, "mean_interband_ε2_from_800_to_2500_nm": 16}, "structure": {"cell": {"a": 4.223, "c": 5.974}, "sites": [["Rh", "4i", 0, 0.5, 0.256], ["Zn", "1a", 0, 0, 0], ["Zn", "1b", 0, 0, 0.5], ["Zn", "1c", 0.5, 0.5, 0], ["Ge", "1d", 0.5, 0.5, 0.5]], "relaxed_in": "r²SCAN", "starting_structure": "a calculated one from the Open Quantum Materials Database"}, "ground_state": {"method": "r²SCAN", "program": "dft", "energy_above_hull_meV_per_atom": 11, "magnetic_order": "none"}, "notes_on_the_results": {"notes": ["The free electrons' plasma energy is 5.72 eV (5.7 across c and 5.8 along c). The mean ε₁ first rises through zero at 1.46 eV, but with an ε₂ of 18 that is too damped to count as a plasmon. The lowest zero that is sharp, or has little loss, is the plasmon at 19.12 eV.", "Up to 8 eV, the mean ε₂ of the transitions between bands has local peaks of 19 at 2.2 eV and 9.5 at 6.3 eV. It is already over 1 at 0.3 eV, the lowest energy that is looked at, so no onset is given. A clear window, in which it stays under 1 just above the plasmon, is looked for only where the plasmon lies under 5 eV.", "Between 0.5 and 5 eV, a small sphere of it in water absorbs with its most prominent peak at 4.64 eV, where its cross-section for each volume is 60 μm² per μm³ and ε is 0.23 + 5.2i for the polarisation that absorbs most. The sphere's plasmon needs ε₁ near −3.5 and a small ε₂.", "From 4.33 eV to 4.52 eV, ε₁ is negative for one polarisation and positive for another, and that is the widest of several such stretches. But to count as hyperbolic it has to be larger in size than ε₂ in both, and no such range is 0.05 eV wide. Within that stretch it comes nearest at 4.40 eV, where ε is −0.16 + 6.1i across c and 0.38 + 5.4i along c.", "The remaining notes are on the crystal's structure and ground state.", "The crystal lies 11 meV per atom above another structure of this formula, one built by analogy with a form of Rh₄Zn₃In, in space group R-3m."]}, "run_times": {"this_property": ["r²SCAN single point with independent-particle optics (8 atoms, 500 k-points, 114 bands, k·p interpolation between the k-points): 65 s on 4 vCPUs (AMD EPYC)."]}}